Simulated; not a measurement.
{"formula": "Ba2LaPtO6", "space_group": "Fm-3m", "property": "Bader charges", "method": {"name": "r²SCAN, with Bader's analysis of the density", "program": "our DFT code", "known_error": "In our tests on over 100 crystals, our DFT code's and VASP's mean charges of an element differed by 0.01 e in the median, and by about 0.3 e at most, in perchlorates, where our DFT code's match a calculation with all the electrons."}, "notes": ["A Bader charge is not an oxidation state: in a salt it's usually smaller, and in an alloy it also counts how the atoms share the space.", "Our own script averages the atoms' charges, and gives any maximum of the density on a bond between two like atoms of a non-metal or metalloid to those atoms.", "Electrons between the atoms, as in an electride, count as an atom's unless the density has a maximum there.", "The values leave out spin–orbit coupling.", "The remaining notes are on the crystal's structure and ground state.", "Without a U, r²SCAN can turn an insulating oxide or halide with moments into a metal.", "The magnetic orders were compared without spin–orbit coupling, which is strong on Pt, and can change which is lowest.", "r²SCAN can give a metal moments that are too large, or that the real one lacks, and can choose the wrong order."], "caution": "The crystal's structure or ground state is in some doubt; see the notes after the results.", "structure": {"cell": {"a": 8.588}, "sites": [["Ba", "8c", 0.25, 0.25, 0.25], ["La", "4a", 0, 0, 0], ["Pt", "4b", 0.5, 0.5, 0.5], ["O", "24e", 0.2703, 0, 0]], "relaxed_in": "r²SCAN", "starting_structure": "a calculated one from the Open Quantum Materials Database"}, "values": {"mean_charges_e": {"Ba": 1.59, "La": 2.05, "Pt": 1.84, "O": -1.18}, "mean_basin_volumes_Å3": {"Ba": 24.0, "La": 16.9, "Pt": 11.4, "O": 13.7}}, "ground_state": {"method": "r²SCAN", "program": "our DFT code", "energy_above_hull_meV_per_atom": 0, "magnetic_order": "ferromagnetic"}, "notes_on_the_results": {"notes": ["The remaining notes are on the crystal's structure and ground state.", "The Pt ions lie on a symmetry axis and, by a rough count from the net moment, may have their d level partly filled. Uniform strains that split it led to no clearly lower state, but no run started from a Jahn–Teller distortion that alternates from ion to ion. So r²SCAN could have missed a gap that needs such a distortion, or an order of the orbitals or charges.", "Spin–orbit coupling takes the ground state's largest spin moment from 0.36 to 0.18 μB."]}, "run_times": {"this_property": ["Our DFT code, r²SCAN single point with Bader charges (10 atoms, 8×8×8 k-mesh, spin-polarised): 27 s on 4 vCPUs (AMD EPYC)."]}}